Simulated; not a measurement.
{"formula": "LuUF6", "space_group": "Fm-3m", "property": "effective masses", "method": {"name": "r²SCAN+U without spin–orbit coupling or phonons, as the bare bands' conductivity masses, averaged over each edge's carriers at 300 K", "program": "The DFT code and BoltzTraP2 26.3.1"}, "notes": ["The distance to the next band is the least at one k-point, among the states within 0.1 eV of the edge.", "A density-of-states mass is that of one band with both spins which would hold as many carriers.", "r²SCAN puts lutetium's filled 4f level too high, so it may form the valence top here or mix into it, where a real crystal's doesn't.", "The moments are held in their order, which a real crystal may have lost at 300 K. Another order, even of nearly the same energy, can halve or double a heavy mass.", "Values are capped at 50 mₑ. A heavier mass is only rough, and the interpolation's noise can make it far too light.", "These masses can depend strongly on the U, and with the same U two codes differed by a quarter in one of our tests. Real carriers in such a crystal may hop as small polarons, which are left out.", "In reality an actinide's 5f bands are much changed by spin–orbit coupling and by correlation, which are left out, so the figures for any edge that is made of them are only a rough guide.", "The remaining notes are on the crystal's structure and ground state.", "The ground state's moments on uranium are the spins alone, without the orbital moments that spin–orbit coupling brings. The real moments on uranium, and their order, may be quite different, or they may vanish.", "In our tests on UO₂, CeO₂ and CeF₃, the gap in r²SCAN+U was about 1 to 3 eV too narrow (against the measured gaps in Chen and Kaltsoyannis, J. Phys. Chem. C 126, 11426, 2022; Lukens et al., Chemical Science, 2023; and Itoh et al., Journal of Luminescence, 2009).", "With spin–orbit coupling a gap in r²SCAN+U is usually too narrow, so it needn't be nearer the real one than the gap without.", "r²SCAN+U can choose the wrong magnetic order, or give one to a crystal that really has none."], "caution": "Some of these results are doubtful; see the notes after them.", "values": {"electron_mass_mₑ": 0.63, "electron_density_of_states_mass_mₑ": 0.39, "effective_density_of_conduction_states_at_300_K_per_cm3": 6.2e+18, "conduction_bottom_at": "Γ", "distance_to_the_next_conduction_band_of_its_spin_eV": 1.38, "distance_to_the_conduction_bottom_of_the_other_spin_eV": 0.13, "hole_mass_mₑ": "over 50", "hole_density_of_states_mass_mₑ": 47, "effective_density_of_valence_states_at_300_K_per_cm3": 8.2e+21, "valence_top_at": "L", "distance_to_the_next_valence_band_of_its_spin_eV": 0.0, "distance_to_the_valence_top_of_the_other_spin_eV": "over 3"}, "structure": {"cell": {"a": 8.937}, "sites": [["Lu", "4a", 0, 0, 0], ["U", "4b", 0.5, 0.5, 0.5], ["F", "24e", 0.2388, 0, 0]], "relaxed_in": "r²SCAN+U (U = 1 eV on uranium)", "starting_structure": "a calculated one from the Alexandria database"}, "ground_state": {"method": "r²SCAN+U", "program": "dft", "energy_above_hull_meV_per_atom": 137, "magnetic_order": "ferromagnetic", "kind_of_order_is_decided_in_this_method": false}, "notes_on_the_results": {"notes": ["Holes, whose edge lies at L: 270 mₑ in all directions. Their density-of-states mass, that of one band with both spins which would hold as many carriers as all their valleys do, is 47.3 mₑ. At the edge's own wavevector, the next band of its spin lies 0.05 eV lower. Among the states within 0.1 eV of the edge, that vertical distance falls to zero. The other spin's edge lies about 4.88 eV lower.", "The remaining notes are on the crystal's structure and ground state.", "The magnetic order is undecided, since the lowest states are too close to rank with confidence.", "The gap depends on the order: in r²SCAN+U and on the same k-points, another state, with opposed spins and no net moment, has a gap that is 0.07 eV wider."], "on_the_method": {"known_error": "We have no test on magnets or on bands as narrow as its holes', whose masses depend strongly on the functional and the U, and whose real carriers often hop as small polarons."}}, "run_times": {"this_property": ["r²SCAN+U single point with band energies, 3 runs (8 atoms, 6×6×6 k-mesh, spin-polarised): from 25 s (bands at 54 k-points) to 39 s (bands at 20 k-points) on 4 vCPUs (Intel Xeon), summing to 99 s.", "r²SCAN+U single point with band energies, 2 runs (8 atoms, 6×6×6 k-mesh, bands at 320 k-points, spin-polarised): 38 to 42 s each on 16 vCPUs (Intel Xeon).", "BoltzTraP2, band interpolation and Boltzmann transport (8 atoms, 5 bands, 58 irreducible k-points): 4 s on 4 vCPUs (AMD EPYC).", "Together these used 28 vCPU-minutes."]}}